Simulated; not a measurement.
{"formula": "Lu6WO12", "space_group": "R-3", "property": "point defect", "of": {"defect": "Zr on Lu's site"}, "method": {"name": "HSE06 supercell at one k-point, with the atoms held where r²SCAN left them after a search in PBEsol, and corrected for its size", "program": "VASP 6.6.1, with our DFT code for the band gap and the permittivities, and pydefect 0.10.1 for the correction"}, "notes": ["Charges from +1 to −1 were calculated, in a supercell of 76 atoms whose images lie 9.6 Å apart. There, at one mean-value k-point, away from Γ, VASP relaxed ten defect structures with PBEsol, and then, with r²SCAN, the best at each charge that the defect held. A relaxation stops, often at its first step in the second functional, once it is predicted to gain under 4 meV more in the first or 8 meV in the second, and that gain is counted. One that runs out of steps may have up to 50 meV left. The size correction (after Kumagai and Oba) uses a static permittivity of 18 to 27 by axis.", "Only the nearest neighbours are listed, so longer bonds may be left out.", "In such a compound of W, HSE06's gap may be too wide as well as too narrow, and the levels' depths err with it.", "The remaining notes are on the crystal's structure and ground state.", "In a wide-gap oxide of Ti, V, Nb, Ta, Mo or W, the gap in r²SCAN is typically 0 to 15% below the measured edge of absorption, by our tests.", "With spin–orbit coupling a gap in r²SCAN is usually too narrow, so it needn't be nearer the real one than the gap without."], "caution": "Some of these results are doubtful; see the notes after them.", "values": {"host_band_gap_eV": 4.32, "stable_charges": [1, 0], "further_charges_may_be_stable": true, "transition_levels": [{"charges": "+1/0", "above_valence_band_eV": 3.35, "below_conduction_band_eV": 0.96}]}, "structure": {"cell": {"a": 9.601, "c": 9.118}, "sites": [["Lu", "18f", 0.0395, 0.2535, 0.6422], ["W", "3a", 0, 0, 0], ["O", "18f", 0.0301, 0.2209, 0.3981], ["O", "18f", 0.0338, 0.1836, 0.8852]], "relaxed_in": "r²SCAN", "starting_structure": "a calculated one from the Alexandria database"}, "ground_state": {"method": "r²SCAN", "program": "our DFT code", "energy_above_hull_meV_per_atom": 0, "magnetic_order": "none"}, "notes_on_the_results": {"notes": ["VASP then ran HSE06 on three of the defect's structures and on the perfect cell, with the atoms held. Those are the states that were stable in r²SCAN or might become so, with any other spin that lay lowest in PBEsol but that neither of the two could hold, and the hybrid hasn't tested any other charge. The valence-band top is the perfect cell's highest level, moved by r²SCAN's step from its k-point to the true top, and the gap of 4.3 eV is HSE06's by our DFT code. These values leave out spin–orbit coupling, which narrows the ground state's gap by 0.24 eV.", "As the Fermi level rises through the gap, the defect's charge goes from +1 to 0. (+1/0) lies 3.35 eV above the valence-band top and 0.96 eV below the conduction-band bottom. No negative state was found to be stable in the gap (but no starting structure put a second electron into the first one's distortion).", "Counting from the valence-band top, the study from r²SCAN's energies, in the same gap, has (+1/0) at 3.22 eV. That study's energy at a charge of 0 isn't plain r²SCAN's, whose self-interaction tends to spread a carrier. The trapped electron's energy is taken from its orbital, as calculated in the same structure without that carrier.", "At a charge of +1, it has 6 O at 2.05 to 2.23 Å, where Lu had 6 O at 2.14 to 2.35 Å. At a charge of 0, with one unpaired electron and 87% of the atoms' spin on one W, it has 7 O at 2.06 to 2.46 Å, where Lu had 6 O at 2.14 to 2.35 Å.", "With self-interaction taken out, the study in r²SCAN traps an electron 1.10 eV from the conduction-band bottom, at a charge of 0. Methods can differ by half an eV or more on such a carrier, even on one structure.", "Where Zr has a partly filled d or f shell, its levels are less sure, since its structures and spins come from semilocal functionals, and a hybrid too can misplace such a shell. At a charge of −1 the extra electrons spread widely from each of the search's usual starting structures that settled in PBEsol, whose conduction band lies too low. So four distorted starting structures were relaxed again at a k-point where that band lies 0.07 eV higher. None gave a settled structure with those electrons localised in the gap. A DX centre isn't ruled out."], "on_the_method": {"known_error": "Twenty donors' levels were 0.13 eV from measured ones on average, but the eight deeper than 0.1 eV were 0.3 off and the worst 1.2."}}, "run_times": {"this_property": ["Our DFT code, r²SCAN single point (19 atoms, 54 k-points): 7 s on 4 vCPUs (AMD EPYC 9R45).", "Our DFT code, HSE06 single point with band energies (19 atoms, 3×3×3 k-mesh, bands at 4 k-points): 88 s on 16 vCPUs (AMD EPYC).", "Our DFT code, r²SCAN single point with band energies (19 atoms, 100 k-points, bands at 4 k-points): 15 s on 4 vCPUs (AMD EPYC).", "Our DFT code, r²SCAN DFPT Γ-point phonons, permittivity and Born charges with their ground state (19 atoms, 54 k-points, further k-points of its own for the field's response): 4.3 min on 4 vCPUs (Intel Xeon Platinum 8488C).", "pydefect, finite-size charge corrections, 17 runs: 2 to 5 s each on 4 vCPUs, summing to 42 s.", "Its runs, timed or not, include those on the perfect crystal, and the semilocal search for the defect's structures."]}}